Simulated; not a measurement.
{"material": "amorphous Hf₆₃Zr₂₀Al₁₇ oxide", "family": "amorphous high-κ oxides", "design": {"base": "Hf", "second": "Al", "second_percent": 17, "third": "Zr", "third_percent": 20, "fourth": null, "fourth_percent": 0, "nitrogen": 0}, "nominal_atomic_percent": {"Al": 5.83, "Hf": 21.61, "O": 65.69, "Zr": 6.86}, "method": "One cell of this glass, which learned potentials quenched from the melt and DFT then relaxed. One cell's values scatter about the glass's. Springs kept the hot anions from pairing. So fast a quench leaves more disorder than a real glass has, and the composition may really crystallise or unmix. VASP then calculated the cells in r²SCAN+rVV10 at one k-point, without spin. A cell counts as relaxed if no force is over 0.15 eV/Å. A learned potential proposes how the ions follow a strain or a field, and directions in which it slides are pinned. That can leave one cell's modulus a fifth too high. The moduli are Voigt's averages, an upper bound. Neighbours are counted within 1.32 times the cation's usual distance to its three nearest anions, and their means are over the cations. The mean bond length averages each kind of bond's median. The formation energy is from the elements' crystals and molecules, whose runs had their own cutoff and k-meshes, with no correction. The electrons' responses are plain r²SCAN's. The spectrum is of independent electrons on a finer mesh, with the empty bands raised by HSE06's shift. Tauc's line is fitted where α is 30,000 to 200,000 per cm, and no gap is given where it ends well below the cells' lowest transitions. The index is at 633 nm, from ε∞ in a finite field, with that spectrum's dispersion.", "check_against_measurements": {"summary": "Against measurements on dense films and bulk glasses of oxides and oxynitrides, this method's mean error, and its root-mean-square error in a change, were: density 1% low and 5% (45 cases); Young's modulus 18% low and 21% (29 cases); index 1% high and 3% (34 cases); dielectric constant κ 3% low and 37% (76 cases); Tauc gap 13% low and 23% (31 cases, and 1 with no value). Over amorphous materials of all sorts, they were 1% high and 2% for 50 bond lengths, and 1% high and 13% for 53 coordination numbers. No formation energy or thermal conductivity was compared.", "properties": {"density": {"bar": "met", "least_change_taken_as_resolved": "12%"}, "Young's modulus": {"bar": "missed, with an error in a change of 21% (23% among films), against a bar of 11% and 64% for predicting no change", "least_change_taken_as_resolved": "26%"}, "refractive index": {"bar": "missed, with an error in a change of 4.1% among films, against a bar of 3.5% and 19% for predicting no change", "least_change_taken_as_resolved": "7%"}, "dielectric constant κ": {"bar": "missed, with an error in a change of 37% (45% among films), against a bar of 15% and 90% for predicting no change", "least_change_taken_as_resolved": "57%"}, "Tauc gap": {"bar": "missed, with an error in a change of 23%, against a bar of 9% and 39% for predicting no change", "least_change_taken_as_resolved": "26%"}, "mean bond length": {"bar": "missed, with an error in a change of 2.7% among films, against a bar of 2% and 22% for predicting no change", "least_change_taken_as_resolved": "4%"}, "mean coordination number": {"bar": "missed, with an error in a change of 13% (15% among films), against a bar of 10% and 69% for predicting no change", "least_change_taken_as_resolved": "17%"}}}, "atoms_in_the_cell": {"Al": 6, "Hf": 22, "O": 67, "Zr": 7}, "density_g_per_cm3": 7.994, "youngs_modulus_gpa": 154.958, "mean_coordination": 6.143, "mean_bond_length_angstrom": 2.075, "formation_energy_ev_per_atom": -3.653, "static_dielectric_constant": 19.5, "refractive_index": 2.085, "tauc_gap_ev": 5.36, "bulk_modulus_gpa": 138.324, "shear_modulus_gpa": 58.996, "electronic_dielectric_constant": 4.223, "hse06_gap_between_levels_at_gamma_ev": 5.21, "failures": [], "structure_from_the_learned_potential": {"cubic_cell_side_angstrom": 10.659, "positions_angstrom": {"Al": [[9.679, 2.399, 7.816], [8.972, 3.683, 10.352], [0.819, 2.408, 0.939], [2.966, 1.135, 10.096], [1.752, 2.338, 8.203], [1.854, 4.059, 2.782]], "Hf": [[6.127, 5.223, 8.967], [10.551, 2.704, 4.636], [3.042, 8.4, 7.244], [4.023, 8.214, 10.504], [6.324, 10.074, 9.163], [0.454, 10.158, 2.495], [5.807, 9.379, 5.994], [2.457, 0.51, 5.287], [4.915, 5.477, 2.191], [9.17, 0.481, 10.511], [7.985, 4.721, 2.788], [5.637, 6.19, 5.281], [5.884, 2.45, 0.392], [3.649, 0.12, 2.151], [7.647, 7.794, 0.765], [8.486, 7.791, 8.269], [10.312, 9.425, 6.059], [0.589, 5.382, 8.302], [2.66, 7.713, 3.039], [2.009, 5.639, 5.452], [4.832, 2.022, 7.577], [7.55, 1.424, 5.772]], "O": [[7.67, 5.982, 4.593], [0.221, 10.107, 0.288], [5.249, 4.502, 0.386], [4.779, 3.759, 8.521], [4.596, 9.174, 8.563], [5.524, 1.269, 9.412], [3.104, 1.192, 8.344], [9.235, 4.808, 1.03], [7.295, 0.74, 0.438], [1.554, 9.772, 6.61], [9.049, 7.757, 6.043], [4.711, 7.55, 6.457], [1.561, 4.155, 0.926], [1.457, 5.814, 3.124], [8.838, 1.222, 8.725], [8.233, 9.298, 9.797], [3.632, 1.345, 3.855], [9.371, 0.352, 2.058], [7.319, 6.724, 9.616], [5.885, 4.518, 3.79], [9.77, 2.319, 0.433], [9.026, 0.157, 6.311], [1.978, 6.558, 7.328], [9.373, 4.325, 4.212], [2.372, 8.407, 9.251], [4.025, 8.774, 1.936], [0.423, 2.946, 2.699], [5.416, 1.097, 1.964], [6.782, 5.502, 7.003], [0.233, 4.923, 6.241], [0.543, 2.104, 6.955], [3.915, 4.966, 5.665], [9.59, 7.439, 0.188], [1.853, 3.661, 4.582], [3.628, 3.954, 2.697], [10.117, 9.076, 4.039], [4.331, 6.696, 3.672], [0.979, 6.252, 10.088], [3.743, 2.562, 0.167], [3.919, 9.935, 5.934], [2.169, 7.568, 5.014], [3.509, 10.328, 0.141], [5.946, 8.738, 0.069], [6.647, 0.076, 4.512], [2.121, 4.038, 8.582], [3.408, 6.42, 1.081], [6.794, 6.246, 1.853], [9.238, 6.656, 2.672], [1.326, 1.818, 9.901], [8.718, 3.09, 6.485], [9.322, 5.983, 7.959], [1.061, 8.133, 1.707], [1.772, 0.981, 1.709], [4.403, 6.304, 9.397], [6.992, 8.822, 7.547], [6.445, 8.06, 4.671], [10.049, 3.749, 8.914], [3.282, 2.186, 6.199], [7.693, 9.075, 2.356], [2.324, 9.759, 3.52], [7.26, 2.99, 1.949], [10.331, 8.677, 8.177], [7.305, 3.668, 9.793], [5.842, 2.657, 5.826], [8.555, 1.837, 4.082], [6.229, 0.483, 7.169], [0.587, 0.77, 4.445]], "Zr": [[4.241, 3.192, 4.582], [8.378, 7.934, 3.95], [8.768, 5.181, 6.11], [0.136, 6.106, 1.397], [7.459, 0.756, 2.633], [3.289, 4.611, 10.247], [0.536, 8.432, 9.992]]}}, "structure_relaxed_by_dft": {"cubic_cell_side_angstrom": 10.64, "positions_angstrom": {"Al": [[9.655, 2.394, 7.8], [8.943, 3.669, 10.329], [0.805, 2.415, 0.935], [2.926, 1.131, 10.098], [1.763, 2.317, 8.151], [1.842, 4.044, 2.787]], "Hf": [[6.102, 5.212, 8.952], [10.514, 2.706, 4.642], [3.038, 8.384, 7.228], [4.034, 8.208, 10.494], [6.334, 10.057, 9.163], [0.45, 10.155, 2.503], [5.796, 9.363, 6.02], [2.435, 0.513, 5.291], [4.895, 5.459, 2.183], [9.155, 0.472, 10.497], [7.962, 4.701, 2.77], [5.632, 6.188, 5.268], [5.86, 2.447, 0.38], [3.645, 0.132, 2.157], [7.664, 7.756, 0.779], [8.485, 7.757, 8.3], [10.29, 9.375, 6.075], [0.591, 5.37, 8.283], [2.662, 7.709, 3.033], [2.008, 5.634, 5.431], [4.817, 2.002, 7.571], [7.536, 1.425, 5.772]], "O": [[7.65, 5.981, 4.547], [0.237, 10.101, 0.289], [5.23, 4.507, 0.372], [4.759, 3.749, 8.504], [4.607, 9.172, 8.54], [5.516, 1.264, 9.394], [3.101, 1.163, 8.345], [9.215, 4.792, 1.024], [7.269, 0.733, 0.428], [1.542, 9.757, 6.601], [9.047, 7.689, 6.037], [4.712, 7.537, 6.461], [1.552, 4.158, 0.928], [1.455, 5.805, 3.133], [8.802, 1.22, 8.709], [8.236, 9.271, 9.815], [3.621, 1.341, 3.867], [9.35, 0.348, 2.052], [7.296, 6.697, 9.62], [5.872, 4.502, 3.779], [9.739, 2.312, 0.44], [9.01, 0.139, 6.293], [1.972, 6.546, 7.307], [9.36, 4.341, 4.191], [2.388, 8.391, 9.227], [4.037, 8.772, 1.951], [0.415, 2.945, 2.698], [5.402, 1.109, 1.966], [6.777, 5.503, 6.987], [0.235, 4.911, 6.222], [0.531, 2.097, 6.917], [3.912, 4.971, 5.648], [9.588, 7.374, 0.096], [1.857, 3.653, 4.581], [3.611, 3.941, 2.692], [10.104, 9.058, 4.043], [4.33, 6.694, 3.667], [1.044, 6.221, 10.065], [3.726, 2.56, 0.161], [3.91, 9.93, 5.93], [2.177, 7.574, 5.013], [3.499, 10.305, 0.147], [5.955, 8.695, 0.073], [6.639, 0.069, 4.515], [2.112, 4.019, 8.54], [3.405, 6.434, 1.095], [6.772, 6.221, 1.84], [9.2, 6.698, 2.595], [1.302, 1.832, 9.864], [8.71, 3.091, 6.461], [9.313, 5.96, 7.961], [1.055, 8.111, 1.69], [1.776, 0.996, 1.692], [4.384, 6.299, 9.381], [7.011, 8.804, 7.559], [6.445, 8.057, 4.689], [10.03, 3.737, 8.9], [3.247, 2.191, 6.215], [7.665, 9.068, 2.348], [2.314, 9.749, 3.514], [7.243, 2.98, 1.934], [10.323, 8.664, 8.174], [7.28, 3.655, 9.767], [5.823, 2.644, 5.829], [8.538, 1.846, 4.077], [6.234, 0.477, 7.169], [0.585, 0.784, 4.411]], "Zr": [[4.22, 3.189, 4.581], [8.359, 7.934, 3.938], [8.76, 5.211, 6.082], [0.15, 6.078, 1.374], [7.434, 0.753, 2.632], [3.261, 4.623, 10.203], [0.567, 8.421, 9.992]]}}, "run_times": ["melt and quench on the learned potential PET-MAD-S 1.6 (with VASP's single points, to correct its pressure), 6 runs (102 atoms): 7,606 to 7,983 s each on 4 vCPUs (AMD EPYC).", "r²SCAN+rVV10 relaxation in VASP, 6 runs (102 atoms): 493 to 1,120 s each on 16 vCPUs (AMD EPYC).", "r²SCAN response to a field in VASP, 4 runs (102 atoms): 883 to 2,262 s each on 16 vCPUs (AMD EPYC, Intel Xeon).", "r²SCAN+rVV10 force constants in VASP, 4 runs (102 atoms): 471 to 853 s each on 16 vCPUs (AMD EPYC, Intel Xeon).", "r²SCAN+rVV10 elastic constants in VASP, 6 runs (102 atoms): 780 to 1,190 s each on 16 vCPUs (AMD EPYC, Intel Xeon).", "HSE06 levels in VASP, 4 runs (102 atoms): 171 to 237 s each on 16 vCPUs (AMD EPYC, Intel Xeon).", "r²SCAN optical spectrum in VASP, 4 runs (102 atoms): 863 to 1,766 s each on 16 vCPUs (AMD EPYC)."]}